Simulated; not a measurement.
{"formula": "Bi2ZnO5", "space_group": "Pbca", "property": "barrier to an ion's migration", "of": {"ion": "Zn", "charge": 2, "mechanism": "vacancy", "path": "the easiest"}, "method": {"name": "r²SCAN in a supercell, on paths from nudged elastic bands in the learned potential PET-MAD", "program": "The DFT code, with UPET 0.3.1 and ASE 3.30 for the paths", "known_error": "For doubly charged ions in crystals without moments we have compared only four barriers with measurements, which plain r²SCAN missed by 0.1 to 0.3 eV, three of them too low."}, "notes": ["The barrier is the least energy, above the lowest form of one isolated vacancy, at which the hops that were found join into an endless path. The energy to make the vacancy, its binding to other defects, and zero-point motion are left out.", "The supercell has 128 atoms and repeats every 11.0 Å, with the crystal's lattice held. The vacancy is made by removing Zn²⁺, against a uniform background charge, so no polaron goes with it.", "The potential's own figures and the size corrections come from structures that the learned potential PET-MAD relaxed and DFT didn't. The potential was trained on r²SCAN, and has no notion of charge.", "Each energy has its own size correction, for the strain between the defect and its periodic copies, which the potential finds in a cell of 256 atoms. The nearest copies lie hardly farther off in the larger cell, so it shows only part of the strain. By a sum over point charges, the charge's interaction with its copies makes the barrier too high by about 0.5 eV divided by the static permittivity, which wasn't calculated.", "The search follows a limited number of forms and hops, and can miss a lower path.", "Fixed settings of the search for hops, unless a run says otherwise: BFGS relaxes the defect's forms to 0.015 eV/Å or for 150 steps, whichever comes first. Each hop is first relaxed halfway along, in up to 5 of the roomiest ways past the atoms in between. Only hops that may bear on a barrier, and a few more, get a band, by one of those ways. Another way gets one only if its middle lies below that band's top, so a lower way can be missed. A band starts with 5 to 9 images between its ends, and has springs of 1 eV/Å² and the improved tangent. FIRE moves it to 0.3 eV/Å or for 25 steps, and then, with its top image climbing and looser limits for the others, to 0.04 eV/Å or for 80 steps. A band that passes a resting place is split there. A top image that hasn't settled is then moved on its own, by BFGS. A hop is given up if its ends relax to other places, if over 0.12 eV/Å is left on its top image, or if an atom jumps over 2.2 Å between images. In a larger cell BFGS relaxes each form and saddle to 0.01 eV/Å or for 110 steps, with a saddle kept from moving along its unstable mode, or along its band if none is found. It counts as lost there if its fastest atom's distance to one of its 4 nearest neighbours changes by over 0.3 Å. Any band still running 120 minutes into the search is stopped, and so is any relaxation at 180 minutes.", "Fixed settings of the denser bands in PET-MAD: up to 12 hops that still have no saddle, and may decide the easiest path or the barrier that was asked for, get such bands from two starts, and keep the lower. Those have 7 to 35 images between their ends, whatever number the run has set, and springs of 5 eV/Å². FIRE moves them whole for up to 250 steps, and only then do their top images climb, by BFGS. They are given up 220 minutes into the search, and in this potential the search's other two limits on time are 180 minutes longer than usual.", "Fixed settings of DFT's correction of a hop: it takes up to 10 quasi-Newton steps, which start from the potential's force constants and move no atom over 0.2 Å. They end once the next is predicted to change the energy by under 0.02 eV, or 0.06 after the last that is allowed, and that change is added. A saddle whose first forces reach 0.15 eV/Å (rms) is also tested by a step off it, if any step is left.", "The values leave out spin–orbit coupling.", "The remaining notes are on the crystal's structure and ground state.", "The gap of an oxide of Zn, Cd, In or tetravalent Sn in r²SCAN is often half the real one."], "caution": "The crystal's structure or ground state is in some doubt; see the notes after the results.", "values": {"barrier_eV": 0.94, "path_crosses_the_crystal": "along a", "hops_calculated_in_DFT": [{"between": "two Zn sites", "length_Å": 3.53, "direction": "in the ac plane", "saddle_above_the_lowest_form_eV": 0.94}], "neighbours_of_the_moving_ion": {"at_the_limiting_saddle": "2 O at 1.86 Å", "nearest_other_atom_there": "O at 2.26 Å", "nearest_O_there_had_they_not_moved": "1.54 to 1.71 Å", "nearest_O_when_it_is_on_its_lattice_site": "5 at 1.95 to 2.22 Å"}, "size_correction_in_the_barrier_eV": -0.02, "by_the_learned_potential_alone": {"barrier_eV": 0.9, "energies_along_the_limiting_hop_without_size_correction_eV": [0.01, 0.19, 0.32, 0.39, 0.7, 0.92, 0.63, 0.09, 0.0], "limiting_hop_bows_by_Å": 0.5}}, "structure": {"cell": {"a": 5.524, "b": 16.031, "c": 10.073}, "sites": [["Bi", "8c", 0.1117, 0.0631, 0.1172], ["Bi", "8c", 0.1135, 0.2503, 0.8639], ["Zn", "8c", 0.0532, 0.1007, 0.6411], ["O", "8c", 0.0267, 0.6767, 0.3091], ["O", "8c", 0.0901, 0.5098, 0.2249], ["O", "8c", 0.1772, 0.6366, 0.9938], ["O", "8c", 0.186, 0.6733, 0.7251], ["O", "8c", 0.184, 0.5524, 0.5163]], "relaxed_in": "r²SCAN", "starting_structure": "a calculated one from the Alexandria database"}, "ground_state": {"method": "r²SCAN", "program": "dft", "energy_above_hull_meV_per_atom": 33, "magnetic_order": "none"}, "notes_on_the_results": {"notes": ["On the potential's vacancy and saddle, r²SCAN found forces of 0.09 eV/Å (rms). Relaxing them in r²SCAN moved atoms by up to 0.08 Å. That took 1 step for the vacancy and 1 step for the saddle.", "Of 4 candidate hops, the potential has a finished band for 3. With no correction for the cell's size, it has the limiting hop's top at 0.92 eV. The lowest hops that this calculation left to the potential are one of 4.34 Å, with its top at 0.94 eV; one of 5.52 Å along a, at 2.86 eV. Those with no finished band include one of 6.22 Å, whose roughly relaxed middle lies at 4.32 eV.", "By the potential alone, on structures that it relaxed and with its size corrections, joining hops into one network in the ac plane takes 0.03 eV more than its own easiest path.", "Joining hops into one network in all three directions takes 4.69 eV, by a calculation that rests partly on structures which only the potential relaxed. The search tries no hop longer than 6.3 Å, and the 4.69 eV hop is nearly that long, so it may have missed a lower path. As the potential relaxes it, the path of the 4.69 eV hop bows 2.7 Å, so there may be other ways between its ends, which weren't followed.", "In the supercell the potential has 0.92 eV for the saddle that limits its own easiest path, and on the same structures, with no atom moved, a second potential, PET-OMat, has 0.89 eV.", "The remaining notes are on the crystal's structure and ground state.", "The ground state's band edges weren't searched for again with spin–orbit coupling, so its gap with that may be too wide."]}, "run_times": {"this_property": ["The learned potential PET-MAD, relaxations and nudged elastic bands for a vacancy's hops, then single points of the smaller cell in PET-OMat (127 atoms, at least 3 paths, minima and saddles relaxed again with 255 atoms): 17 min on 16 vCPUs (AMD EPYC).", "The learned potential PET-MAD, finite-difference Hessian to precondition DFT's steps, 2 runs (127 atoms): 2.6 min each on 4 vCPUs (Intel Xeon).", "r²SCAN single point, 4 runs (127 atoms, 3 k-points, charged cell): 45 to 52 s each on 16 vCPUs (Intel Xeon), summing to 3.2 min.", "Together these used 5.7 vCPU-hours."]}}